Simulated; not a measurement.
{"series": "Au adatoms on Mo(110), under strain", "what_changes": "the biaxial strain", "about": "These values are gathered from the members' own records, and the series may have further members that aren't given here. A pair of members is compared in the methods that have both. The methods disagree on it if two put it in opposite orders, each by more than any stated margin, and it's otherwise too close to tell if one is within that margin. Signs are counted likewise. A percentage is null where the mean size is within the margin. Agreement between methods doesn't show that they're right.", "quantities": [{"quantity": "barrier for hopping, in the easiest direction, in eV", "methods_and_checks": [{"for": ["3% of biaxial compression", "1.5% of biaxial compression", "1.5% of biaxial tension", "3% of biaxial tension"], "about": "Plane-wave PAW in the DFT code. Sites and paths were searched on a learned potential that was corrected to each member's first method, and were converged in every semilocal one, while any hybrid's values are single points. A barrier for hopping is the highest saddle on the lowest route that was found from the adatom's lowest site to a copy of it, less that site's energy. On flat faces, mostly of metals, r²SCAN+rVV10's barriers have a median error of 26% against 87 measurements, which misses our mark of 20%. No strained, capped, alloyed or partly covered metal was among them."}, {"for": ["no strain"], "about": "Plane-wave PAW in the DFT code. Sites and paths were searched on a learned potential that was corrected to each member's first method, and were converged in every semilocal one, while any hybrid's values are single points. A barrier for hopping is the highest saddle on the lowest route that was found from the adatom's lowest site to a copy of it, less that site's energy. On flat faces, mostly of metals, r²SCAN+rVV10's barriers have a median error of 26% against 87 measurements, which misses our mark of 20%."}], "members": [{"member": "3% of biaxial compression", "r²SCAN+rVV10": 0.24, "PBEsol": 0.234, "RPBE": 0.17}, {"member": "1.5% of biaxial compression", "r²SCAN+rVV10": 0.24, "PBEsol": 0.235, "RPBE": 0.168}, {"member": "no strain", "r²SCAN+rVV10": 0.236, "PBEsol": 0.236, "RPBE": 0.168}, {"member": "1.5% of biaxial tension", "r²SCAN+rVV10": 0.233, "PBEsol": 0.238, "RPBE": 0.166}, {"member": "3% of biaxial tension", "r²SCAN+rVV10": 0.228, "PBEsol": 0.238, "RPBE": 0.163}], "agreement": {"margin": 0.02, "all methods": {"on_each_member's_sign": {"agree": 5, "disagree": 0}, "on_each_pair's_order": {"agree": 0, "disagree": 0, "too_close_to_tell": 10}}, "PBEsol against r²SCAN+rVV10": {"on_each_member's_sign": {"agree": 5, "disagree": 0}, "on_each_pair's_order": {"agree": 0, "disagree": 0, "too_close_to_tell": 10}, "mean_difference": 0.0008, "mean_absolute_difference_as_percent_of_the_mean_size": 2.2, "mean_absolute_difference_in_changes_between_members_as_percent_of_their_mean_size": null}, "RPBE against r²SCAN+rVV10": {"on_each_member's_sign": {"agree": 5, "disagree": 0}, "on_each_pair's_order": {"agree": 0, "disagree": 0, "too_close_to_tell": 10}, "mean_difference": -0.0684, "mean_absolute_difference_as_percent_of_the_mean_size": 29.1, "mean_absolute_difference_in_changes_between_members_as_percent_of_their_mean_size": null}}}, {"quantity": "adsorption energy, in eV", "methods_and_checks": ["Plane-wave PAW in the DFT code. Sites and paths were searched on a learned potential that was corrected to each member's first method, and were converged in every semilocal one, while any hybrid's values are single points. An adsorption energy is from the clean slab and the free atom, and is negative where the atom binds. Against 26 measured adsorption energies of metal atoms, nearly all on metals, r²SCAN+rVV10's median error is 26% (0.53 eV; always guessing the measured median gives 15%), and it binds too strongly in 21. That misses our mark of 10%."], "members": [{"member": "3% of biaxial compression", "r²SCAN+rVV10": -4.109, "PBEsol": -4.045, "RPBE": -3.124}, {"member": "1.5% of biaxial compression", "r²SCAN+rVV10": -4.139, "PBEsol": -4.062, "RPBE": -3.14}, {"member": "no strain", "r²SCAN+rVV10": -4.145, "PBEsol": -4.071, "RPBE": -3.146}, {"member": "1.5% of biaxial tension", "r²SCAN+rVV10": -4.165, "PBEsol": -4.098, "RPBE": -3.169}, {"member": "3% of biaxial tension", "r²SCAN+rVV10": -4.192, "PBEsol": -4.127, "RPBE": -3.191}], "agreement": {"margin": 0.02, "all methods": {"on_each_member's_sign": {"agree": 5, "disagree": 0}, "on_each_pair's_order": {"agree": 7, "disagree": 0, "too_close_to_tell": 3}}, "PBEsol against r²SCAN+rVV10": {"on_each_member's_sign": {"agree": 5, "disagree": 0}, "on_each_pair's_order": {"agree": 7, "disagree": 0, "too_close_to_tell": 3}, "mean_difference": 0.0694, "mean_absolute_difference_as_percent_of_the_mean_size": 1.7, "mean_absolute_difference_in_changes_between_members_as_percent_of_their_mean_size": 18.2}, "RPBE against r²SCAN+rVV10": {"on_each_member's_sign": {"agree": 5, "disagree": 0}, "on_each_pair's_order": {"agree": 7, "disagree": 0, "too_close_to_tell": 3}, "mean_difference": 0.996, "mean_absolute_difference_as_percent_of_the_mean_size": 24.0, "mean_absolute_difference_in_changes_between_members_as_percent_of_their_mean_size": 18.2}}}]}